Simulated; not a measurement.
{"formula": "BaRh2AsP", "space_group": "Cmcm", "property": "Bader charges", "method": {"name": "r²SCAN, with Bader's analysis of the density", "program": "our DFT code", "known_error": "In our tests on over 100 crystals, our DFT code's and VASP's mean charges of an element differed by 0.01 e in the median, and by about 0.3 e at most, in perchlorates, where our DFT code's match a calculation with all the electrons."}, "notes": ["A Bader charge is not an oxidation state: in a salt it's usually smaller, and in an alloy it also counts how the atoms share the space.", "Our own script averages the atoms' charges, and gives any maximum of the density on a bond between two like atoms of a non-metal or metalloid to those atoms.", "Electrons between the atoms, as in an electride, count as an atom's unless the density has a maximum there."], "structure": {"cell": {"a": 5.658, "b": 12.959, "c": 5.641}, "sites": [["Ba", "4c", 0, 0.2454, 0.25], ["Rh", "8e", 0.2498, 0, 0], ["As", "4c", 0, 0.6132, 0.25], ["P", "4c", 0, 0.9096, 0.25]], "relaxed_in": "r²SCAN", "starting_structure": "a calculated one from the Alexandria database"}, "values": {"mean_charges_e": {"Ba": 1.3, "Rh": -0.22, "As": -0.52, "P": -0.35}, "mean_basin_volumes_Å3": {"Ba": 26.2, "Rh": 17.6, "As": 22.4, "P": 19.6}}, "ground_state": {"method": "r²SCAN", "program": "our DFT code", "energy_above_hull_meV_per_atom": 1, "magnetic_order": "none"}, "run_times": {"this_property": ["Our DFT code, r²SCAN single point with Bader charges (10 atoms, 420 k-points): 40 s on 4 vCPUs (Intel Xeon)."]}}